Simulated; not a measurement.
{"formula": "K2CrO4", "space_group": "Pnma", "property": "relaxed structure and ground state", "method": {"name": "PBEsol", "program": "VASP 6.6.1", "in_general": "The crystal is relaxed with density functional theory in VASP, a plane-wave PAW code, using PBEsol, a GGA functional, with spin. DFT starts from a learned potential's guess (PET-MAD or PET-OMat) where that lies near the starting structure, and from the starting structure too where the guess goes far. A few collinear magnetic orders are tried wherever a moment survives, and the relaxation keeps the starting symmetry unless such an order lowers it. All this is at 0 K, for perfectly ordered crystals, without zero-point energy, spin–orbit coupling, a Hubbard U or long-range dispersion forces. VASP gives the energies, forces and stresses, and our own optimiser moves the atoms and the cell, with the stress corrected for the finite cutoff."}, "structure": {"cell": {"a": 7.612, "b": 5.85, "c": 10.347}, "sites": [["K", "4c", 0.0109, 0.25, 0.198], ["K", "4c", 0.3355, 0.25, 0.919], ["Cr", "4c", 0.2724, 0.25, 0.578], ["O", "4c", 0.1987, 0.25, 0.428], ["O", "4c", 0.4875, 0.25, 0.5789], ["O", "8d", 0.198, 0.0205, 0.6517]], "relaxed_in": "PBEsol", "starting_structure": "a measured one from the Crystallography Open Database", "before_relaxation": {"space_group": "Pnma", "cell": {"a": 7.663, "b": 5.922, "c": 10.388}, "sites": [["K", "4c", 0.0111, 0.25, 0.1998], ["K", "4c", 0.3346, 0.25, 0.9145], ["Cr", "4c", 0.271, 0.25, 0.5794], ["O", "4c", 0.1976, 0.25, 0.43], ["O", "4c", 0.4845, 0.25, 0.58], ["O", "8d", 0.1978, 0.0233, 0.6529]]}}, "values": {"volume_Å3_per_atom": 16.46, "density_g_per_cm3": 2.8, "formation_energy_eV_per_atom": -2.064, "band_gap_eV": 3.02, "least_direct_gap_eV": 3.02, "magnetic_order": "none"}, "measured": ["Measured at an unlisted temperature: a = 7.663 Å, b = 5.922 Å and c = 10.388 Å (McGinnety, Acta Crystallographica B, 1972; COD 9007570). The relaxed volume is 2.3% smaller. In the measured cell, the relaxed fractional coordinates put every atom within 0.05 Å of its measured place."], "notes_on_the_results": {"notes": ["Relaxed K₂CrO₄: space group Pnma, 28 atoms in the primitive cell, 16.46 Å³ per atom, 2.80 g/cm³", "Neighbours: K1 has 9 O at 2.71 to 3.17 Å. K2 has 10 O at 2.65 to 3.25 Å [1 more O at 3.70 Å]. Cr has 4 O (3 at 1.64 and 1 at 1.65 Å) [CrO₄ tetrahedron]. O1 has 1 Cr at 1.65 Å and 5 K at 2.71 to 3.19 Å. O2 has 1 Cr at 1.64 Å and 4 K (1 at 2.65, 1 at 2.87 and 2 at 3.17 Å). O3 has 1 Cr at 1.64 Å and 5 K at 2.73 to 3.25 Å. The shortest K–Cr distance is 3.33 Å and K–K 3.80 Å.", "Formation energy: −2.064 eV per atom, from bcc K (space group Im-3m), bcc Cr (space group Im-3m) and O₂ molecules.", "Magnetism: no moments survive from a start with parallel spins.", "Band gap (PBEsol): 3.02 eV, direct, at Γ."]}, "run_times": {"this_calculation": ["The learned potential PET-OMat, first guess at the structure, which DFT may not use (28 atoms): 11 s on 4 vCPUs (AMD EPYC).", "VASP, PBEsol single point, 2 runs (28 atoms): 2.0 min (54 k-points) and 2.4 min (12 k-points, spin-polarised, light settings) on 32 vCPUs.", "The learned potential PET-OMat, finite-difference Hessian to precondition DFT's relaxation (28 atoms): 13 s on 4 vCPUs (AMD EPYC).", "VASP, PBEsol relaxation (28 atoms, 12 k-points, 4 steps): 5.5 min on 32 vCPUs (AMD EPYC).", "VASP, PBEsol single point with band energies (28 atoms, 24 k-points, bands at 72 k-points): 6.4 min on 32 vCPUs (Intel Xeon).", "Together these used 8.7 vCPU-hours."]}}